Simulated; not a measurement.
{"formula": "YMn2Ga2C", "space_group": "P4/mmm", "property": "magnetocrystalline anisotropy and orbital moments", "method": {"name": "r²SCAN with spin–orbit coupling, in the projected form, by second variation, summed by tetrahedra, without the spins' canting", "program": "dft", "known_error": "On 20 ferromagnetic metals in our tests, given their measured structures and orders, it had the measured easy direction for 16 and the anisotropy constant within a factor of two for 10, but another order can reverse its sign. r²SCAN has no unique form for spins that can tilt. On 60 random magnets with small cells, in the DFT code but with smearing, older PAW data and coarser k-meshes, the spin–orbit part in its multicollinear form, which we trust less, differed from the projected form's by a median of 21%, and had the other sign for 6."}, "notes": ["The anisotropy is for 0 K, and includes the dipolar energy. We haven't tested the orbital moments against measurements.", "The remaining notes are on the crystal's structure and ground state.", "r²SCAN can give a metal moments that are too large, or that the real one lacks, and can choose the wrong order."], "structure": {"cell": {"a": 4.035, "c": 5.551}, "sites": [["Y", "1a", 0, 0, 0], ["Mn", "2e", 0, 0.5, 0.5], ["Ga", "2h", 0.5, 0.5, 0.2172], ["C", "1b", 0, 0, 0.5]], "relaxed_in": "r²SCAN", "starting_structure": "a calculated one from the Alexandria database"}, "values": {"anisotropy_constant_MJ_per_m3": 0.092, "anisotropy_energy_meV_per_magnetic_atom": 0.026, "easy_axis": "c", "direction_is_clear_of_the_k_point_error": true, "orbital_moments_μB": {"spins along c": {"Mn": 0.006, "Ga": -0.003, "C": -0.004}, "spins along a": {"Mn": 0.008, "Ga": -0.001, "C": 0.0}}}, "ground_state": {"method": "r²SCAN", "program": "dft", "energy_above_hull_meV_per_atom": 8, "magnetic_order": "antiferromagnetic"}, "notes_on_the_results": {"notes": ["In the calculated order, spins are parallel out to 4.03 Å, and opposed in all of the Mn–Mn pairs at 5.55 Å and in none at 5.71 Å. The real crystal's pattern can be another.", "Spin–orbit coupling is added to the collinear state by second variation. In r²SCAN the spin moments within atomic spheres are Mn ±2.80, Ga ±0.09, C ±0.25 μB.", "The easy axis is c. Spins at right angles to it, along a, cost 0.0259 meV per magnetic atom more, so K = 0.092 MJ/m³, to within about 0.010 from the k-points and how they are summed.", "In meV per magnetic atom, the energy along a less that along c is made of +0.153 from spin–orbit coupling in second variation with smearing, +0.002 from removing the smearing and −0.129 from the dipolar fields between the atoms (without a sample's shape). Half the change in each element's spin–orbit energy is Y +0.007, Mn +0.141, Ga +0.006, C +0.000. That splits what two elements cause together equally between them, and would add up to the first part if second order were exact.", "Orbital moments are means over a site's atoms, projected on orthogonalised (Löwdin) atomic orbitals, in second variation, and positive where parallel to the atom's spin.", "The dipolar part is summed over the spin density of the run without spin–orbit coupling. It leaves out each atom's field on itself, taking an atom to be all the points that lie nearest to it. With touching spheres as the atoms, it would be −0.119 meV per magnetic atom, in place of −0.129.", "In its projected form, r²SCAN sees the spin density only along the direction that is being tested, so a tilt of the spins away from that direction has no exchange field. Symmetry lets the spins cant when they lie along some of these directions. The projected form leaves out the energy of that canting, which can exceed the whole anisotropy, and reverse its sign.", "The finest k-mesh has 1,600 points. The directions' energies are summed on it by tetrahedra, which have no smearing but converge more slowly with the k-mesh. The density, the spin and orbital moments and the elements' shares have a Gaussian smearing of 0.1 eV. The PAW data and the cutoff, of 528 eV, are the defaults of the DFT code."]}, "run_times": {"this_property": ["r²SCAN single point (12 atoms, 200 k-points, spin-polarised): 19 s on 4 vCPUs (Intel Xeon).", "NumPy and SciPy, dipolar sum over the spin density: 6 s on 4 vCPUs (Intel Xeon).", "r²SCAN single point with force-theorem magnetic anisotropy, continued from the converged state (12 atoms, 200 k-points, 1,600-point k-mesh for the non-self-consistent bands, spin-polarised): 2.5 min on 4 vCPUs (Intel Xeon).", "Together these used 12 vCPU-minutes."]}}